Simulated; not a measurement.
{"formula": "Pd3AgAu3", "space_group": "P6_3/m", "property": "Mössbauer parameters", "of": {"nucleus": "197Au"}, "method": {"name": "r²SCAN", "program": "dft", "known_error": "Those of linear gold(I) were 11 to 38% too small, and those of square-planar gold(III) up to 1.9 mm/s off, most of all where the measured one is near zero."}, "notes": ["Spin–orbit coupling is left out, which can move the gradients at and beside Au. In our tests it moved some heavy elements' by next to nothing, and Bi's in Bi₂Se₃ by over half."], "values": {"sites": {"Au": {"isomer_shift_mm_per_s": null, "quadrupole_splitting_mm_per_s": -0.24, "Vzz_1e21_V_per_m2": -2.08, "asymmetry": 0.77, "Vzz_axis": "at right angles to c (towards a neighbouring Pd)"}}}, "structure": {"cell": {"a": 7.497, "c": 4.708}, "sites": [["Pd", "6h", 0.4763, 0.0948, 0.25], ["Ag", "2c", "1/3", "2/3", 0.25], ["Au", "6h", 0.0441, 0.8018, 0.25]], "relaxed_in": "r²SCAN", "starting_structure": "a calculated one from the Alexandria database"}, "ground_state": {"method": "r²SCAN", "program": "dft", "energy_above_hull_meV_per_atom": 37, "magnetic_order": "none"}, "notes_on_the_results": {"notes": ["The parameters are for atoms at rest. Velocities are for the γ ray of 77.3 keV. The splitting has the sign of eQVzz, for the ground level's tabulated quadrupole moment Q of +547 mb (Stone, IAEA, INDC(NDS)-0833, 2021).", "At Au the isomer shift comes out as +0.14 mm/s.", "By Löwdin's projections in the DFT code, Au's d orbitals hold 9.76 electrons, and dxy + dx²−y² − (dxz + dyz)/2 − dz² is 0.00, with z along the axis of Vzz. These counts move charge from anions to cations, so they compare only between sites with like neighbours, and to about 0.03 electron. A positive imbalance makes Vzz more positive, but uneven p orbitals, which aren't counted, often outweigh it.", "The isomer shift is against a source in Pt, from the density at the nucleus by a straight line that is fitted to the measured shifts of 12 sites. It misses those by nearly a fifth of their range, so the shift isn't given as a value."]}, "run_times": {"this_property": ["r²SCAN single point with electric field gradients (14 atoms, 1,050 k-points): 1.7 min on 4 vCPUs (Intel Xeon).", "r²SCAN single point with electric field gradients on a coarser k-mesh as a check (14 atoms, 539 k-points): 24 s on 4 vCPUs (Intel Xeon).", "r²SCAN single point (14 atoms, 539 k-points): 26 s on 16 vCPUs (Intel Xeon).", "Together these used 15 vCPU-minutes."]}}